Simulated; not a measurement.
{"formula": "MgCdGe2As4", "space_group": "I-4", "property": "point defect", "of": {"defect": "Mg vacancy"}, "method": {"name": "DD-RSH-CAM supercell at one k-point, with the atoms held where r²SCAN+rVV10 left them after a search in PBEsol, and corrected for its size", "program": "VASP 6.6.1, with our DFT code for the band gap and the permittivities, and pydefect 0.10.1 for the correction", "known_error": "This sort of defect wasn't checked systematically, but donors' levels deeper than 0.1 eV were 0.4 eV from measured ones on average, and anion vacancies' 0.2 eV."}, "notes": ["Charges from +2 to −2 were calculated, in a supercell of 48 atoms whose images lie 10.9 Å apart. There, at one mean-value k-point, away from Γ, VASP relaxed 19 defect structures with PBEsol, and then, with r²SCAN+rVV10, the best at each charge that the defect held. A relaxation stops, often at its first step in the second functional, once it is predicted to gain under 4 meV more in the first or 8 meV in the second, and that gain is counted. One that runs out of steps may have up to 50 meV left. The size correction (after Kumagai and Oba) uses a static permittivity of 13.7 to 13.9 by axis."], "caution": "Some of these results are doubtful; see the notes after them.", "values": {"host_band_gap_eV": 1.24}, "structure": {"cell": {"a": 5.949, "c": 11.142}, "sites": [["Mg", "2a", 0, 0, 0], ["Cd", "2c", 0, 0.5, 0.25], ["Ge", "2b", 0, 0, 0.5], ["Ge", "2d", 0, 0.5, 0.75], ["As", "8g", 0.2232, 0.2532, 0.6232]], "relaxed_in": "r²SCAN+rVV10", "starting_structure": "a calculated one from the Open Quantum Materials Database"}, "ground_state": {"method": "r²SCAN+rVV10", "program": "our DFT code", "energy_above_hull_meV_per_atom": 6, "magnetic_order": "none"}, "notes_on_the_results": {"notes": ["VASP then ran DD-RSH-CAM on five of the defect's structures and on the perfect cell, with the atoms held. Those are the states that were stable in r²SCAN or might become so, and the hybrid hasn't tested any other charge. The valence-band top is the perfect cell's highest level, moved by r²SCAN's step from its k-point to the true top, and the gap of 1.2 eV is DD-RSH-CAM's by our DFT code. DD-RSH-CAM's share of exact exchange falls from 100% at short range to 9% at long range, which is the inverse of the crystal's electronic permittivity, and is half way between at 0.4 Å.", "A carrier is widely spread in the hybrid. In so small a cell its exchange with itself and the size correction then make its level too deep, so that isn't settled. In our tests such acceptors came out 0.15 to 0.35 eV deeper than measured.", "A charge of +2 isn't counted, since its last carriers may belong to the host, and stay near the defect only in so small a cell. But it may be a real state of the defect.", "As the Fermi level rises through the gap, the defect's charge seems to go from +2 to −1, then −2. (+2/−1) isn't settled, and came out 0.21 eV above the valence-band top and 1.03 eV below the conduction-band bottom. It takes more than one electron at once, but there the charge +1 lies 0.04 eV higher and 0 lies 0.09 eV higher, so near that a negative U isn't shown. (−1/−2) isn't settled, and came out 0.45 eV above the valence-band top and 0.79 eV below the conduction-band bottom.", "Counting from the valence-band top, the study from r²SCAN+rVV10's energies, in HSE06's gap of 1.1 eV, has (+2/+1) at 0.09 eV; (+1/−1) unsettled at 0.11 eV; (−1/−2) at 0.24 eV. That puts (+2/+1) 1.02 eV and (−1/−2) 0.87 eV below HSE06's conduction-band bottom. Not all of that study's levels are settled.", "At a charge of −2, its 4 nearest As (at first 2.60 Å away) move about 0.3 Å inwards. At a charge of −1, with one unpaired electron and 37% of the atoms' spin on two As, its 4 nearest As (at first 2.60 Å away) move about 0.3 Å inwards. At a charge of +2, one As atom nearby moves 2.5 Å, into the empty site, and then has 3 As at 2.49 to 2.56 Å.", "At a charge of −1 a carrier has a wide orbital, which in so small a cell gains up to 0.15 eV too much by exchange with itself, so it may be bound that much less.", "At a charge of 0 or above, the vacancy's holes can bond the anions around it in many ways. So further starting structures brought those anions together, or moved one towards the empty site. The most promising new structures, if any, were also relaxed in r²SCAN+rVV10, and count where it finds them clearly lower. A still lower one isn't ruled out. That near the valence-band top, and at so high a charge, (+2/−1) may not lie in the gap at all, given the error of the correction for the cell's size.", "At a charge of +2 it has in effect become As on Mg's site beside a vacancy of As. No barrier to that change was calculated, so a plain vacancy may persist, with other levels. Only the nearest neighbours are listed, so longer bonds may be left out.", "The remaining notes are on the crystal's structure and ground state.", "At its size, the gap in r²SCAN+rVV10 is typically 20 to 40% too narrow, by our tests, and can be under half the real one."]}, "run_times": {"this_property": ["Our DFT code, r²SCAN DFPT permittivity and Born charges with their ground state (8 atoms, 200 k-points, further k-points of its own for the field's response): 5.0 min on 4 vCPUs (Intel Xeon 6975P-C).", "Our DFT code, RPA@r²SCAN dielectric matrix at one q-point with its ground state (8 atoms, 4 k-points, 823 empty bands, 150 eV screening cutoff): 17 s on 16 vCPUs (AMD EPYC).", "Our DFT code, DD-RSH-CAM single point (8 atoms, 75 k-points): 48 s on 16 vCPUs (AMD EPYC).", "Our DFT code, DD-RSH-CAM's screened stand-in single point with band energies (8 atoms, 75 k-points, bands at 2 k-points): 77 s on 16 vCPUs (AMD EPYC).", "Our DFT code, r²SCAN single point, 2 runs (8 atoms): 10 s (4×4×4 k-mesh) and 13 s (200 k-points) on 4 vCPUs.", "Our DFT code, r²SCAN single point with band energies, 3 runs (8 atoms): from 9 s (128 k-points, bands at 3 k-points) to 23 s (128 k-points, bands at 97 k-points) on 4 vCPUs, summing to 45 s.", "Our DFT code, HSE06 single point with band energies (8 atoms, 75 k-points, bands at 2 k-points): 60 s on 16 vCPUs (AMD EPYC).", "Our DFT code, r²SCAN DFPT Γ-point phonons, permittivity and Born charges with their ground state (8 atoms, 200 k-points, further k-points of its own for the field's response): 2.7 min on 16 vCPUs (AMD EPYC).", "pydefect, finite-size charge corrections, 21 runs: 2 to 3 s each on 4 vCPUs, summing to 54 s.", "Its runs, timed or not, include those on the perfect crystal, and the semilocal search for the defect's structures."]}}